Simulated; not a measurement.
{"formula": "Gd3WO6(BO3)", "space_group": "P6_3", "property": "relaxed structure and formation energy", "method": {"name": "r²SCAN", "program": "dft", "known_error": "On oxides and halides in our tests, it missed measured formation enthalpies by 0.07 eV per atom and volumes by 1% on average. Its competing phases and elements may have used any of our builds. Put on one zero, their energies agreed within 0.13 meV per atom in nine of ten, but about one magnetic run in fifty ended in another state."}, "notes": ["A learned potential took the relaxation's first steps, and DFT finished it. No distortion of lower symmetry was looked for, except any that an order of spins or orbitals brings, so the crystal may be unstable against one.", "The values with spin–orbit coupling rest on a further run, with no atom moved and the spins started along c. All the others leave it out.", "The hull is built from a list of measured and predicted phases of these elements, in the same method. Most of those were relaxed by a learned potential and then loosely by DFT, which in a few left the potential's cell as it was.", "In our tests the cohesive energies of 22 transition metals missed by 0.4 eV per atom on average, and a compound carries its elements' errors in proportion.", "A label such as O1 counts that element's sites, in the structure's order.", "Our list of phases has no other structure of this formula, so none was compared.", "In a wide-gap oxide of Ti, V, Nb, Ta, Mo or W, the gap in r²SCAN is typically 0 to 15% below the measured edge of absorption, by our tests.", "r²SCAN can choose the wrong magnetic order, or give one to a crystal that really has none."], "caution": "Some of these results are doubtful; see the notes after them.", "structure": {"cell": {"a": 8.555, "c": 5.414}, "sites": [["Gd", "6c", 0.083, 0.3583, 0], ["W", "2b", "1/3", "2/3", 0.4585], ["B", "2a", 0, 0, 0.3376], ["O", "6c", 0.0507, 0.1793, 0.3465], ["O", "6c", 0.1353, 0.619, 0.2282], ["O", "6c", 0.1988, 0.7312, 0.6648]], "relaxed_in": "r²SCAN", "before_relaxation": {"source": "a calculated one from the Materials Project", "space_group": "P6_3", "cell": {"a": 8.67, "c": 5.477}, "sites": [["Gd", "6c", 0.0788, 0.3559, 0], ["W", "2b", "1/3", "2/3", 0.4572], ["B", "2a", 0, 0, 0.3301], ["O", "6c", 0.0543, 0.1793, 0.3387], ["O", "6c", 0.1321, 0.613, 0.2299], ["O", "6c", 0.2038, 0.7404, 0.6643]]}}, "values": {"formation_energy_eV_per_atom": -3.274, "energy_above_hull_meV_per_atom": 0, "cohesive_energy_eV_per_atom": 6.97, "band_gap_eV": 3.69, "gap_is_direct": false, "least_direct_gap_eV": 3.75, "density_g_per_cm3": 7.84, "volume_Å3_per_atom": 12.25, "magnetic_order": "ferrimagnetic", "kind_of_order_is_decided_in_this_method": false, "net_moment_μB_per_formula_unit": 7.0, "formation_energy_with_spin_orbit_eV_per_atom": -3.269, "band_gap_with_spin_orbit_eV": 3.65, "dimensions_of_bonding": 3, "is_polar": true, "nearest_neighbours_Å": {"B–O": 1.37, "W–O": 1.87, "Gd–O": 2.28}, "neighbours": {"Gd": "8 O at 2.28 to 2.62 Å [1 more O at 3.36 Å]", "W": "6 O (3 at 1.87 and 3 at 1.98 Å)", "B": "3 O at 1.37 Å", "O1": "1 B at 1.37 Å and 3 Gd (1 at 2.35, 1 at 2.48 and 1 at 2.62 Å)", "O2": "1 W at 1.98 Å and 3 Gd (1 at 2.39, 1 at 2.46 and 1 at 2.53 Å)", "O3": "1 W at 1.87 Å and 2 Gd at 2.28 and 2.31 Å"}, "shortest_distances_of_other_pairs_Å": {"Gd–B": 2.91, "Gd–W": 3.47, "Gd–Gd": 3.88}, "lowest_mixture_of_other_formulas": [{"formula": "Gd2WO6", "space_group": "P2/c", "share_of_atoms": 0.643, "formation_energy_eV_per_atom": -3.247, "structure_is_by_analogy": true}, {"formula": "GdBO3", "space_group": "C2/c", "share_of_atoms": 0.357, "formation_energy_eV_per_atom": -3.31, "structure_is_from": "the Materials Project"}], "energy_above_that_mixture_meV_per_atom": -4}, "notes_on_the_results": {"notes": ["The lowest orders that were compared lie within 1 meV per magnetic atom of each other, so in this method the crystal would order only below about 10 K, if at all, unless other pairs of spins couple more strongly.", "Through its 8 O, Gd shares edges with 4 Gd, 2 W and 1 B, and corners with 6 Gd, 1 W and 1 B. Through its 6 O, W shares edges with 6 Gd, and corners with 3 Gd. Through its 3 O, B shares edges with 3 Gd, and corners with 3 Gd.", "The formation energy is relative to ferromagnetic hcp Gd, bcc W, α-rhombohedral B and O₂ molecules.", "The relaxed crystal is itself among the listed phases, one from the Materials Project, and the Materials Project or the COD lists a sample in its space group.", "The magnetic order is undecided, since the lowest states are too close to rank with confidence.", "The gap depends on the order: in r²SCAN and on the same k-points, another state, with opposed spins and no net moment, has a gap that is 0.07 eV wider.", "The band gap is indirect, from M to Γ. Both edges of the gap belong to the majority spin. The least direct gap within one spin lies at a point near k = (0.13, 0, 0). Here k is in the reciprocal axes of the conventional cell."]}, "run_times": {"relaxation_and_ground_state": ["The learned potential PET-OMat, first guess at the structure, which DFT may not use (28 atoms): 9 s on 4 vCPUs (AMD EPYC).", "r²SCAN single point, 3 runs (28 atoms, spin-polarised): from 48 s (45 k-points) to 59 s (54 k-points, light settings) on 4 vCPUs (AMD EPYC), summing to 2.6 min.", "r²SCAN single point, 19 runs (spin-polarised): from 15 s (28 atoms, 80 k-points, light settings) to 3.8 min (56 atoms, 126 k-points) on 16 vCPUs (AMD EPYC), summing to 18 min.", "r²SCAN relaxation (28 atoms, 45 k-points, spin-polarised, 7 steps): 30 s on 16 vCPUs (AMD EPYC).", "r²SCAN single point with band energies, 3 runs (28 atoms, spin-polarised): from 30 s (36 k-points, bands at 18 k-points) to 2.9 min (252 k-points, bands at 56 k-points) on 16 vCPUs (AMD EPYC), summing to 6.0 min.", "r²SCAN+SOC single point with band energies (28 atoms, 36 k-points, bands at 18 k-points): 9.3 min on 16 vCPUs (AMD EPYC).", "Together these used 9.2 vCPU-hours."]}}